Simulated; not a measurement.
{"formula": "NiAlON", "space_group": "P4/nmm", "property": "optical response and colour of a metal", "method": {"name": "r²SCAN", "program": "dft", "known_error": "In our tests on 21 metals, its reflectance near 633 nm missed the measured one by 4 percentage points in the median, but by 19 to 28 in copper, TiN and AuAl₂, and in an earlier test by 38 in VN."}, "notes": ["The spectrum is that of independent particles, without local fields or spin–orbit coupling. The free electrons' damping isn't calculated, but taken as 0.1 eV. The transitions between bands are smeared by 0.1 eV, and their lifetimes, which would smooth peaks and dips, are left out.", "A reflectance is a flat surface's at normal incidence, and the colour is that of its mirror reflection in daylight. They and ε are means over polarisations. The film is free-standing and has that mean ε, and the sunlight is AM1.5G. The sphere is far smaller than the wavelength, and a value for a range is a mean over photon energy. The dip is the lowest clear local minimum from 390 to 750 nm, and its place is only rough."], "caution": "Some of these results are doubtful; see the notes after them.", "structure": {"origin_choice": 2, "cell": {"a": 3.656, "c": 6.091}, "sites": [["Ni", "2a", 0.75, 0.25, 0], ["Al", "2c", 0.25, 0.25, 0.3844], ["O", "2b", 0.75, 0.25, 0.5], ["N", "2c", 0.25, 0.25, 0.083]], "relaxed_in": "r²SCAN", "starting_structure": "a calculated one from the Open Quantum Materials Database"}, "values": {"unscreened_plasma_energy_of_free_electrons_eV": null, "polarisation_of_plasmon_and_onset": "none, as they are those of the mean ε", "lowest_plasmon_eV": null, "interband_onset_eV": null, "reflectance_percent": {"450 nm": 31, "550 nm": 37, "633 nm": 32, "650 nm": 30}, "permittivity_at_633_nm": {"ε1": 8.2, "ε2": 7.7}, "dip_in_reflectance": {"wavelength_nm": 430, "reflectance_percent": 26}, "interband_ε2": {"0.5 eV": 23, "0.75 eV": 10, "1 eV": 5.5, "1.25 eV": 3.5, "1.5 eV": 3.4, "2 eV": 8.5, "3 eV": 5.4, "5 eV": 0.98}, "colour_CIELAB": {"L*": 67, "a*": -8, "b*": 6, "C*": 10}, "sunlight_absorbed_by_an_opaque_piece_percent": 67, "daylight_through_a_10_nm_film_percent": 41, "width_of_hyperbolic_range_eV": 0.25, "absorption_of_a_small_sphere_in_water_um2_per_um3": {"400 to 700 nm": 19, "700 to 1350 nm": 8.0}, "mean_interband_ε2_from_800_to_2500_nm": 7.5}, "ground_state": {"method": "r²SCAN", "program": "dft", "energy_above_hull_meV_per_atom": 332, "magnetic_order": "none"}, "notes_on_the_results": {"notes": ["In this method it is a semimetal, whose few free carriers depend on how the Fermi level is smeared. Their plasma energy comes out about 1.3 eV (1.6 across c and 0.7 along c), which is too rough to count as a value, and the plasmon gets none either.", "Up to 8 eV, the mean ε₂ of the transitions between bands has local peaks of 11 at 2.2 eV, 1.5 at 4.4 eV and 5.0 at 7.3 eV. It is already over 1 at 0.3 eV, the lowest energy that is looked at, so no onset is given. But it falls under 1 higher up. Counting only energies below 5 eV, it stays there longest from 4.60 eV, and that stretch ends at 5.02 eV.", "At 633 nm, by axis, ε is 9.3 + 10i across c and 6.1 + 2.6i along c. Depending on the polarisation, it reflects 37% across c and 20% along c, a contrast of 17 points.", "Between 0.5 and 5 eV, a small sphere of it in water absorbs with its most prominent peak at 3.51 eV, where its cross-section for each volume is 115 μm² per μm³ and ε is −2.7 + 1.9i for the polarisation that absorbs most. The sphere's plasmon needs ε₁ near −3.5 and a small ε₂.", "From 3.40 eV to 3.65 eV the crystal is hyperbolic: ε₁ is negative for one polarisation and positive for another, and in both larger in size than ε₂. The loss matters least at 3.52 eV, where ε is −2.6 + 1.8i across c and 3.7 + 1.8i along c. Its lower end is set by the negative ε₁, and just beyond it ε is −3.8 + 3.9i across c. Its upper end is set by the negative ε₁, and just beyond it ε is −1.1 + 1.1i across c.", "The remaining notes are on the crystal's structure and ground state.", "The ground state's bands, in r²SCAN, touch or overlap only slightly, and that functional can close a real gap."]}, "run_times": {"this_property": ["r²SCAN single point with independent-particle optics (8 atoms, 720 k-points, 180-point k-mesh for the optics, 72 bands, k·p interpolation between the k-points): 28 s on 4 vCPUs (AMD EPYC)."]}}